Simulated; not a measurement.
{"formula": "W2SeS3", "space_group": "Pm", "property": "point defect", "of": {"defect": "F on S's site", "site": ["S", "1b", -0.0016, 0.5, 0.7539]}, "method": {"name": "HSE06 supercell at one k-point, with the atoms held where r²SCAN+rVV10 left them after a search in PBEsol, and corrected for its size", "program": "VASP 6.6.1, with our DFT code for the band gap and the permittivities, our DFT code for the step to the valence-band top, and pydefect 0.10.1 for the correction", "known_error": "Twenty donors' levels were 0.13 eV from measured ones on average, but the eight deeper than 0.1 eV were 0.3 off and the worst 1.2. Any check of this hybrid's levels against measurement, here or in the notes, used r²SCAN's step from the supercell's highest filled level to the valence-band top. None was repeated with the hybrid's own step, which is used here. That step is calculated in our DFT code, and is taken to be the same in VASP."}, "notes": ["Only the nearest neighbours are listed, so longer bonds may be left out.", "The remaining notes are on the crystal's structure and ground state.", "The gap in r²SCAN+rVV10 is typically 20 to 30% too narrow, by our tests.", "With spin–orbit coupling a gap in r²SCAN+rVV10 is usually too narrow, so it needn't be nearer the real one than the gap without."], "caution": "Some of these results are doubtful; see the notes after them.", "structure": {"cell": {"a": 5.544, "b": 3.204, "c": 7.343, "beta": 120.31}, "sites": [["W", "1a", 0, 0, 0], ["W", "1b", 0.4943, 0.5, 0.9994], ["Se", "1a", 0.8442, 0, 0.2696], ["S", "1a", 0.5032, 0, 0.758], ["S", "1b", -0.0016, 0.5, 0.7539], ["S", "1b", 0.3274, 0.5, 0.2443]], "relaxed_in": "r²SCAN+rVV10", "starting_structure": "a calculated one from the Open Quantum Materials Database"}, "values": {"host_band_gap_eV": 1.54, "stable_charges": [1, 0, -1], "transition_levels": [{"charges": "+1/0", "above_valence_band_eV": 0.76, "below_conduction_band_eV": 0.78}, {"charges": "0/-1", "above_valence_band_eV": 1.36, "below_conduction_band_eV": 0.18}]}, "ground_state": {"method": "r²SCAN+rVV10", "program": "our DFT code", "energy_above_hull_meV_per_atom": 3, "magnetic_order": "none"}, "notes_on_the_results": {"notes": ["Charges from +1 to −1 were calculated, in a supercell of 48 atoms whose images lie 9.7 Å apart. There, at one mean-value k-point, away from Γ, VASP relaxed eleven defect structures with PBEsol, and then, with r²SCAN+rVV10, the best at each charge that the defect held. A relaxation stops, often at its first step in the second functional, once it is predicted to gain under 4 meV more in the first or 8 meV in the second, and that gain is counted. One that runs out of steps may have up to 50 meV left. The size correction (after Kumagai and Oba) uses a static permittivity of 5.7 to 13.7 by axis. Of three sites it is on the one that is lowest at a charge of +1, by 0.05 and 0.07 eV in PBEsol. Its other charges were started only there, and on another site its levels may differ.", "VASP then ran HSE06 on four of the defect's structures and on the perfect cell, with the atoms held. Those are the states that were stable in r²SCAN or might become so, and the hybrid hasn't tested any other charge. The valence-band top is the perfect cell's highest level, moved by HSE06's own step from its k-point to the true top, and the gap of 1.5 eV is HSE06's by our DFT code. These values leave out spin–orbit coupling, which narrows the ground state's gap by 0.13 eV. The step from the perfect cell's highest filled level to the valence-band top is 0.48 eV, by two HSE06 runs in our DFT code on r²SCAN+rVV10's structures: the perfect supercell at its one k-point, and the crystal's own cell on a k-mesh. Having only one k-point shifts that level, usually downwards through the exact exchange, and counting the step from it cancels that error.", "As the Fermi level rises through the gap, the defect's charge goes from +1 to 0, then −1. (+1/0) lies 0.76 eV above the valence-band top and 0.78 eV below the conduction-band bottom. (0/−1) lies 1.36 eV above the valence-band top and 0.18 eV below the conduction-band bottom.", "Counting from the valence-band top, the study from r²SCAN+rVV10's energies, in the same gap, has (+1/0) at 0.80 eV; (0/−1) at 1.27 eV.", "At a charge of +1, it has 3 W at 2.23 Å, where S had 3 W at 2.41 Å, and lies 0.3 Å off the site. At a charge of 0, with one unpaired electron and 71% of the atoms' spin on one W, it has 2 W at 2.16 Å, where S had 3 W at 2.41 Å (of which 1 W is now 2.75 Å away), and lies 0.4 Å off the site. At a charge of −1, it has 2 W at 2.18 to 2.22 Å, where S had 3 W at 2.41 Å (of which 1 W is now 2.98 Å away), and lies 0.5 Å off the site.", "The remaining notes are on the crystal's structure and ground state.", "The crystal's relaxation moved far from the starting structure."]}, "run_times": {"this_property": ["Our DFT code, r²SCAN single point, 2 runs (6 atoms): 7 s (72 k-points) and 13 s (320 k-points) on 4 vCPUs (AMD EPYC).", "Our DFT code, r²SCAN single point with band energies, 3 runs (6 atoms): from 6 s (180 k-points, bands at 4 k-points) to 18 s (72 k-points, bands at 165 k-points) on 4 vCPUs (AMD EPYC), summing to 33 s.", "Our DFT code, HSE06 single point with band energies (6 atoms, 144 k-points, bands at 3 k-points): 67 s on 16 vCPUs (AMD EPYC).", "Our DFT code, r²SCAN DFPT Γ-point phonons, permittivity and Born charges with their ground state (6 atoms, 140 k-points, further k-points of its own for the field's response): 30 s on 16 vCPUs (AMD EPYC).", "pydefect, finite-size charge corrections, 15 runs: 2 to 3 s each on 4 vCPUs, summing to 33 s.", "Our DFT code, HSE06 single point of the perfect supercell for the step to the valence-band top (48 atoms, 1 k-point): 14 s on 16 vCPUs (Intel Xeon).", "Our DFT code, HSE06 single point with band edges for the step to the valence-band top (6 atoms, 192 k-points): 16 s on 16 vCPUs (Intel Xeon).", "Its runs, timed or not, include those on the perfect crystal, and the semilocal search for the defect's structures."]}}